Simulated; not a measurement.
{"formula": "Rb2YScTe4", "space_group": "P2/m", "property": "point defect", "of": {"defect": "Y on Sc's site"}, "method": {"name": "r²SCAN+rVV10 supercell at one k-point, searched from several starting structures in PBEsol, corrected for its size, and set against HSE06's band edges", "program": "VASP 6.6.1, with our DFT code for the band edges and the permittivity, and pydefect 0.10.1 for the correction"}, "notes": ["Charges from +2 to −2 were calculated, in a supercell of 48 atoms whose images lie 9.8 Å apart. There, at one mean-value k-point, away from Γ, VASP relaxed 15 defect structures with PBEsol, and then, with r²SCAN+rVV10, the best at each charge that the defect held. A relaxation stops, often at its first step in the second functional, once it is predicted to gain under 4 meV more in the first or 8 meV in the second, and that gain is counted. One that runs out of steps may have up to 50 meV left. The size correction (after Kumagai and Oba) uses a static permittivity of 7.7 to 15.2 by axis.", "An electron that might trap itself beside it wasn't sought. Only the nearest neighbours are listed, so longer bonds may be left out.", "The remaining notes are on the crystal's structure and ground state.", "The gap in r²SCAN+rVV10 is typically 20 to 30% too narrow, by our tests.", "With spin–orbit coupling a gap in r²SCAN+rVV10 is usually too narrow, so it needn't be nearer the real one than the gap without."], "structure": {"cell": {"a": 7.622, "b": 4.396, "c": 8.789, "beta": 106.77}, "sites": [["Rb", "1a", 0, 0, 0], ["Rb", "1e", 0.5, 0.5, 0], ["Y", "1f", 0, 0.5, 0.5], ["Sc", "1g", 0.5, 0, 0.5], ["Te", "2m", 0.2433, 0, 0.6993], ["Te", "2n", 0.2786, 0.5, 0.306]], "relaxed_in": "r²SCAN+rVV10", "starting_structure": "a calculated one from the Alexandria database"}, "values": {"host_band_gap_eV": 1.76, "stable_charges": [0], "transition_levels": [], "formation_energy_with_fermi_level_at_valence_band_top_eV": {"0": -0.02}, "formation_energy_with_fermi_level_in_mid_gap_eV": -0.02, "growth_for_these_energies": {"favours_the_defect": "most", "chemical_potentials_from_elements_at_0_K_eV": {"Y": -4.35, "Sc": -3.6}, "in_equilibrium_with": ["the phases into which the crystal would decompose, in its place", "solid RbScTe₂ (structure by analogy)", "solid RbYTe₂ (structure by analogy)"]}}, "ground_state": {"method": "r²SCAN+rVV10", "program": "our DFT code", "energy_above_hull_meV_per_atom": 8, "magnetic_order": "none"}, "notes_on_the_results": {"notes": ["Aligned by the mean electrostatic potential, HSE06's valence-band top lies 0.20 eV below r²SCAN+rVV10's, and its conduction-band bottom 0.25 eV above r²SCAN+rVV10's, whose gap is 1.31 eV with the supercell's settings. These values leave out spin–orbit coupling, which narrows the ground state's gap by 0.29 eV. Unless it is said below, a deep level stays put while those edges move, so its depth changes by that edge's shift.", "The defect is neutral at every Fermi level, with no level in the gap.", "At a charge of 0, it has 6 Te at 3.09 Å, where Sc had 6 Te at 2.98 Å.", "These energies put the crystal 8 meV per atom above its competing phases of other formulas, which is within the functional's error, so it is taken as level with them, which narrows the chemical potentials' range or fixes them.", "When neutral it costs about nothing, so it mixes freely with the host."], "on_the_method": {"known_error": "This sort of defect wasn't checked systematically, but donors' levels deeper than 0.1 eV were 0.4 eV from measured ones on average, and anion vacancies' 0.6 eV; formation energies were 0.5 eV off for Schottky and Frenkel pairs, nearly all in halides, and a like calculation of neutral oxygen vacancies was 0.8 eV off."}}, "run_times": {"this_property": ["Our DFT code, r²SCAN single point, 2 runs (8 atoms): 12 s (36 k-points) and 16 s (140 k-points) on 4 vCPUs (Intel Xeon).", "Our DFT code, r²SCAN single point with band energies (8 atoms, 36 k-points, bands at 96 k-points): 5 s on 16 vCPUs (AMD EPYC).", "Our DFT code, r²SCAN single point with band energies, 2 runs (8 atoms): 12 s (36 k-points, bands at 21 k-points) and 15 s (72 k-points, bands at 4 k-points) on 4 vCPUs (Intel Xeon).", "Our DFT code, HSE06 single point with band energies (8 atoms, 48 k-points, bands at 2 k-points): 2.4 min on 16 vCPUs (Intel Xeon).", "Our DFT code, r²SCAN DFPT Γ-point phonons, permittivity and Born charges with their ground state (8 atoms, 80 k-points, further k-points of its own for the field's response): 43 s on 16 vCPUs (AMD EPYC).", "pydefect, finite-size charge corrections, 14 runs: 2 to 7 s each on 4 vCPUs (AMD EPYC), summing to 43 s.", "Its runs, timed or not, include those on the perfect crystal, and any on an element, but not those behind its hull of competing phases."]}}